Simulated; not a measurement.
{"subject": "Diffusion of Ag in place of Si, with one Si vacancy, along the Σ11 (113)[1-10] symmetric tilt boundary of NiSi2 (fluorite)", "series": ["Vacancies, alone or with a guest, diffusing along the Σ11 (113)[1-10] symmetric tilt boundary of NiSi2 (fluorite), in which the moving element changes", "Diffusion of Ag in place of Si, with one Si vacancy, along grain boundaries of NiSi2 (fluorite), in which the boundary changes"], "method": "Plane-wave PAW r²SCAN, at a cutoff of 480 eV, with no spin–orbit coupling, zero-point energy, tunnelling or entropy. The periodic cell has 126 sites and one defect, 8.5 Å from its images. Its size is fixed, as are the atoms at its second boundary, 11.7 Å away. The perfect crystal's cell has 96 sites, and meshes that are about as dense. The perfect crystal's lowest form was also relaxed in r²SCAN in a cell of 324 sites. That changes its lowest energy by -0.11 eV in r²SCAN, and the segregation energies count from there. PBEsol and RPBE take r²SCAN's change. The perfect crystal's barriers are still the smaller cell's. A learned potential proposed the defect's forms and the hops between them, some of several atoms at once, within about 4.5 Å of the boundary. An optimiser of ours then relaxed on r²SCAN's forces the forms that might be lowest, and the forms and saddles of the lowest routes, aiming at 0.03 eV/Å, on 5 k-points and with a Gaussian smearing of 0.25 eV. Those runs had no spin. It passed by those of the host's hops that the potential, corrected by the case's DFT results, put about 0.3 eV or more under their route's top. For some lesser hop it found only a path that stays under the route's top, and no saddle. Hops in which atoms pass from site to site in a ring round the cell, or that take an antisite about half its width from the rest of the defect, were left out. Each relaxed hop was traced from end to end, in steps that move no atom by more than about 1 Å, so a short one may have no points but its ends and its top. No frequencies were calculated. Each energy is a single point on 35 k-points, with a search for lower electronic states, extrapolated from a smearing of 0.15 eV. There the program solves a few k-points and interpolates to the rest, and the search's trials take a coarser mesh. The other methods are such single points on r²SCAN's deciding structures, on 35 k-points, scaled to their own volume of NiSi2: PBEsol (360 eV, lengths × 1.0007) and RPBE (360 eV, lengths × 1.0174). Lengths, charges and moments are r²SCAN's. A route is a chain of hops that carries Ag on without end, at least partly along the named direction, and its migration barrier is its highest point over that defect's lowest form. A guest and its vacancy or extra atom travel together, within about half the cell's width, so routes on which they part are left out. Of the host's atoms only Si was sent from site to site, so forms and routes with antisites weren't sought, though any that turned up count. They could raise or lower the barrier. Each migration barrier counts from the lowest state in its own cell, so where the boundary binds the mover it can have a higher one than the crystal and still carry more.", "known_errors": "In random cases without a gap, a second search, twice as hard and on another potential, changed the easiest direction's value by 0.03 eV on average (2% of the mean value), and by over 0.1 eV in 4 of 32, and the other direction's by 0.02 eV on average (1% of the mean value), and by over 0.1 eV in 3 of 32. In tests, mostly of metals' grain boundaries, a new search in a cell of about twice the area changed the easiest direction's value by 0.15 eV on average (8% of the mean value), and by over 0.1 eV in 7 of 12, and the other direction's by 0.13 eV on average (6% of the mean value), and by over 0.1 eV in 3 of 11. One ordered boundary or interface at 0 K isn't a real one, which is more disordered and has many routes. ", "lab_check": "Too few measurements could be compared to pass or fail our migration barriers in conducting compounds. The mean error of r²SCAN was 1.56 eV for 3 loosely measured activation energies of guests in films of TiN (205% of their size, with all of ours too high). Such measurements disagree widely, and a film may have open gaps between its grains.", "clean_boundary": {"method": "r²SCAN", "crystal": "fluorite", "sigma": 11, "disorientation_deg": 50.48, "energy_J_m2": 0.734, "excess_volume_A": 0.31, "work_of_separation_J_m2": 2.15, "roomiest_hole_radius_A": 2.31, "roomiest_hole_radius_in_the_bulk_A": 2.33, "repeat_in_coincidence_cells": 1, "found_by": "A search of 2,707 trials on interatomic potentials, ranked by the learned PET-MAD, varied the grains' slide, the boundary's number of atoms and its repeat, at the crystal's composition. r²SCAN relaxed the lowest candidates, and this is the lowest of those that ended soundly, or the simplest that ties with it.", "parted_faces": "That work of separation is to the faces that its cut leaves. "}, "in_the_perfect_crystal": [{"defect": "Ag in place of Si, with one Si vacancy", "searched": {"PET-MAD": {"starts": 105, "forms": 9, "paths": 12}, "r²SCAN": {"forms": 5, "paths": 2}}, "forms": [{"form": "A", "Ag": {"neighbours_A": {"Ni": [2.53, 2.53, 2.53, 2.53], "Si": [2.65, 2.66, 2.66, 2.66, 2.66, 2.66]}, "next_atom_beyond_those_A": 3.83, "Voronoi_volume_A3": 14.9, "from_the_nearest_Si_site_A": 0.01, "Bader_charge_e": -0.15}, "emptiest_Si_site_before_it_was_emptied": {"neighbours_A": {"Ni": [2.33, 2.33, 2.33, 2.33], "Si": [2.69, 2.69, 2.69, 2.69, 2.69, 2.69]}, "next_atom_beyond_those_A": 3.81, "Voronoi_volume_A3": 14.0}, "nearest_atom_to_that_site_now_A": 2.42, "Ag_to_that_A": 6.59, "over_the_lowest_form_eV": {"r²SCAN": 0.0}}, {"form": "B", "Ag": {"neighbours_A": {"Ni": [2.53, 2.53, 2.53, 2.53], "Si": [2.66, 2.66, 2.67, 2.67, 2.67, 2.67]}, "next_atom_beyond_those_A": 3.82, "Voronoi_volume_A3": 15.0, "from_the_nearest_Si_site_A": 0.01, "Bader_charge_e": -0.15}, "emptiest_Si_site_before_it_was_emptied": {"neighbours_A": {"Ni": [2.33, 2.33, 2.33, 2.33], "Si": [2.69, 2.69, 2.69, 2.69, 2.69, 2.69]}, "next_atom_beyond_those_A": 3.81, "Voronoi_volume_A3": 14.0}, "nearest_atom_to_that_site_now_A": 2.42, "Ag_to_that_A": 4.66, "over_the_lowest_form_eV": {"r²SCAN": 0.01}}, {"form": "C", "Ag": {"neighbours_A": {"Ni": [2.52, 2.52, 2.52, 2.52], "Si": [2.66, 2.66, 2.66, 2.67, 2.67, 2.67]}, "next_atom_beyond_those_A": 3.82, "Voronoi_volume_A3": 15.0, "from_the_nearest_Si_site_A": 0.01, "Bader_charge_e": -0.15}, "emptiest_Si_site_before_it_was_emptied": {"neighbours_A": {"Ni": [2.33, 2.33, 2.33, 2.33], "Si": [2.69, 2.69, 2.69, 2.69, 2.69, 2.69]}, "next_atom_beyond_those_A": 3.81, "Voronoi_volume_A3": 14.0}, "nearest_atom_to_that_site_now_A": 2.42, "Ag_to_that_A": 6.02, "over_the_lowest_form_eV": {"r²SCAN": 0.08}}, {"form": "D", "Ag": {"neighbours_A": {"Ni": [2.51, 2.52, 2.53, 2.53], "Si": [2.64, 2.67, 2.67, 2.67, 2.67, 2.69]}, "next_atom_beyond_those_A": 3.81, "Voronoi_volume_A3": 15.0, "from_the_nearest_Si_site_A": 0.02, "Bader_charge_e": -0.14}, "emptiest_Si_site_before_it_was_emptied": {"neighbours_A": {"Ni": [2.33, 2.33, 2.33, 2.33], "Si": [2.69, 2.69, 2.69, 2.69, 2.69, 2.69]}, "next_atom_beyond_those_A": 3.81, "Voronoi_volume_A3": 14.0}, "nearest_atom_to_that_site_now_A": 2.35, "Ag_to_that_A": 3.81, "over_the_lowest_form_eV": {"r²SCAN": 0.24}}, {"form": "E", "Ag": {"neighbours_A": {"Ni": [2.52, 2.52, 2.55, 2.56], "Si": [2.65, 2.65, 2.65, 2.65, 2.8]}, "next_atom_beyond_those_A": 3.68, "Voronoi_volume_A3": 16.8, "from_the_nearest_Si_site_A": 0.1, "Bader_charge_e": -0.09}, "emptiest_Si_site_before_it_was_emptied": {"neighbours_A": {"Ni": [2.33, 2.33, 2.33, 2.33], "Si": [2.69, 2.69, 2.69, 2.69, 2.69, 2.69]}, "next_atom_beyond_those_A": 3.81, "Voronoi_volume_A3": 14.0}, "nearest_atom_to_that_site_now_A": 2.42, "Ag_to_that_A": 2.59, "over_the_lowest_form_eV": {"r²SCAN": 0.39}}], "main_hops": [{"hop": 1, "between_forms": ["E", "E"], "atoms_that_move_A": [["Ag", 2.49]], "Ag_at_the_top": {"neighbours_A": {"Ni": [2.38, 2.38]}, "next_atom_beyond_those_A": 2.72, "Voronoi_volume_A3": 18.3, "Bader_charge_e": 0.08}, "top_over_its_two_ends_eV": {"r²SCAN": [0.82, 0.82]}, "top_over_the_lowest_form_eV": {"r²SCAN": 1.21}}, {"hop": 2, "between_forms": ["D", "E"], "atoms_that_move_A": [["Si", 2.55]], "Si_at_the_top": {"neighbours_A": {"Ni": [2.13, 2.16]}, "next_atom_beyond_those_A": 2.64, "Voronoi_volume_A3": 17.6, "Bader_charge_e": 0.65}, "top_over_its_two_ends_eV": {"r²SCAN": [1.13, 0.99]}, "top_over_the_lowest_form_eV": {"r²SCAN": 1.37}}], "lowest_route_in_any_direction": {"hops_in_a_repeat": 10, "repeat_A": 5.38, "highest_hop": 2, "migration_barrier_eV": {"r²SCAN": 1.37, "PBEsol": 1.28, "RPBE": 1.18}}}], "at_the_boundary": [{"defect": "Ag in place of Si, with one Si vacancy", "searched": {"PET-MAD": {"starts": 533, "forms": 227, "paths": 740}, "r²SCAN": {"forms": 46, "paths": 16, "further_tops_looked_at": 28}}, "forms": [{"form": "A", "Ag": {"height_A": 0.0, "neighbours_A": {"Si": [2.63, 2.83, 2.98, 2.98, 2.99, 2.99, 3.22, 3.23], "Ni": [2.68, 2.71, 2.71, 2.73, 2.73]}, "next_atom_beyond_those_A": 3.87, "Voronoi_volume_A3": 18.1, "from_the_nearest_Si_site_A": 0.61, "Bader_charge_e": 0.07}, "emptiest_Si_site_before_it_was_emptied": {"height_A": 0.0, "neighbours_A": {"Ni": [2.37, 2.37, 2.4], "Si": [2.4, 2.45, 2.66, 2.66]}, "next_atom_beyond_those_A": 3.23, "Voronoi_volume_A3": 14.8}, "nearest_atom_to_that_site_now_A": 1.61, "Ag_to_that_A": 4.4, "host_atoms_well_off_their_sites": 3, "over_the_lowest_form_eV": {"r²SCAN": 0.0}}, {"form": "B", "Ag": {"height_A": 0.02, "neighbours_A": {"Ni": [2.69, 2.72, 2.74, 2.79, 2.8], "Si": [2.7, 2.78, 2.84, 2.94, 2.99, 3.22, 3.28]}, "next_atom_beyond_those_A": 3.73, "Voronoi_volume_A3": 18.8, "from_the_nearest_Si_site_A": 0.62, "Bader_charge_e": 0.06}, "emptiest_Si_site_before_it_was_emptied": {"height_A": 1.33, "neighbours_A": {"Ni": [2.34, 2.35, 2.38, 2.41], "Si": [2.6, 2.66, 2.66, 2.74, 2.76]}, "next_atom_beyond_those_A": 3.23, "Voronoi_volume_A3": 14.8}, "nearest_atom_to_that_site_now_A": 2.36, "Ag_to_that_A": 2.86, "host_atoms_well_off_their_sites": 2, "over_the_lowest_form_eV": {"r²SCAN": 0.87}}, {"form": "C", "Ag": {"height_A": 0.0, "neighbours_A": {"Si": [2.6, 2.6, 2.95, 2.96, 2.98, 2.99, 3.16, 3.23], "Ni": [2.7, 2.75, 2.75, 2.77, 2.77]}, "next_atom_beyond_those_A": 3.89, "Voronoi_volume_A3": 17.5, "from_the_nearest_Si_site_A": 0.6, "Bader_charge_e": 0.02}, "emptiest_Si_site_before_it_was_emptied": {"height_A": 1.33, "neighbours_A": {"Ni": [2.34, 2.35, 2.38, 2.41], "Si": [2.6, 2.66, 2.66, 2.74, 2.76]}, "next_atom_beyond_those_A": 3.23, "Voronoi_volume_A3": 14.8}, "nearest_atom_to_that_site_now_A": 2.39, "Ag_to_that_A": 4.6, "host_atoms_well_off_their_sites": 3, "over_the_lowest_form_eV": {"r²SCAN": 0.89}}, {"form": "D", "Ag": {"height_A": 1.28, "neighbours_A": {"Ni": [2.53, 2.59, 2.6, 2.62], "Si": [2.55, 2.57, 2.63, 2.75, 2.77]}, "next_atom_beyond_those_A": 3.63, "Voronoi_volume_A3": 17.1, "from_the_nearest_Si_site_A": 0.07, "Bader_charge_e": -0.11}, "emptiest_Si_site_before_it_was_emptied": {"height_A": 0.0, "neighbours_A": {"Ni": [2.37, 2.37, 2.4], "Si": [2.4, 2.45, 2.66, 2.66]}, "next_atom_beyond_those_A": 3.23, "Voronoi_volume_A3": 14.8}, "nearest_atom_to_that_site_now_A": 1.7, "Ag_to_that_A": 3.2, "host_atoms_well_off_their_sites": 1, "over_the_lowest_form_eV": {"r²SCAN": 1.02}}, {"form": "E", "Ag": {"height_A": 0.03, "neighbours_A": {"Si": [2.57, 2.59, 2.92, 2.93, 2.96, 3.04, 3.15, 3.27], "Ni": [2.67, 2.73, 2.74, 2.75, 2.76]}, "next_atom_beyond_those_A": 3.82, "Voronoi_volume_A3": 16.8, "from_the_nearest_Si_site_A": 0.58, "Bader_charge_e": -0.0}, "emptiest_Si_site_before_it_was_emptied": {"height_A": 2.09, "neighbours_A": {"Ni": [2.33, 2.34, 2.36, 2.38], "Si": [2.54, 2.6, 2.71, 2.74, 2.76, 2.85]}, "next_atom_beyond_those_A": 3.77, "Voronoi_volume_A3": 14.1}, "nearest_atom_to_that_site_now_A": 2.22, "Ag_to_that_A": 3.91, "host_atoms_well_off_their_sites": 2, "over_the_lowest_form_eV": {"r²SCAN": 1.07}}, {"form": "F", "Ag": {"height_A": 0.95, "neighbours_A": {"Ni": [2.6, 2.62, 2.62, 2.7], "Si": [2.74, 2.83, 2.86, 2.9, 3.02]}, "next_atom_beyond_those_A": 3.53, "Voronoi_volume_A3": 19.4, "from_the_nearest_Si_site_A": 0.38, "Bader_charge_e": 0.05}, "emptiest_Si_site_before_it_was_emptied": {"height_A": 1.33, "neighbours_A": {"Ni": [2.34, 2.35, 2.38, 2.41], "Si": [2.6, 2.66, 2.66, 2.74, 2.76]}, "next_atom_beyond_those_A": 3.23, "Voronoi_volume_A3": 14.8}, "nearest_atom_to_that_site_now_A": 2.28, "Ag_to_that_A": 2.28, "host_atoms_well_off_their_sites": 2, "over_the_lowest_form_eV": {"r²SCAN": 1.65}}, {"form": "G", "Ag": {"height_A": 0.72, "neighbours_A": {"Si": [2.55, 2.58, 2.64, 2.74, 2.8, 2.83, 2.94], "Ni": [2.69, 2.7, 2.71, 2.8, 2.9]}, "next_atom_beyond_those_A": 3.39, "Voronoi_volume_A3": 15.6, "from_the_nearest_Si_site_A": 1.6, "Bader_charge_e": -0.03}, "emptiest_Si_site_before_it_was_emptied": {"height_A": 1.33, "neighbours_A": {"Ni": [2.34, 2.35, 2.38, 2.41], "Si": [2.6, 2.66, 2.66, 2.74, 2.76]}, "next_atom_beyond_those_A": 3.23, "Voronoi_volume_A3": 14.8}, "nearest_atom_to_that_site_now_A": 2.37, "Ag_to_that_A": 2.44, "host_atoms_well_off_their_sites": 2, "over_the_lowest_form_eV": {"r²SCAN": 1.85}}, {"form": "H", "Ag": {"height_A": 1.31, "neighbours_A": {"Ni": [2.52, 2.56, 2.58, 2.58], "Si": [2.6, 2.64, 2.65, 2.75, 2.8, 3.11]}, "next_atom_beyond_those_A": 3.53, "Voronoi_volume_A3": 16.2, "from_the_nearest_Si_site_A": 0.04, "Bader_charge_e": -0.09}, "emptiest_Si_site_before_it_was_emptied": {"height_A": 2.09, "neighbours_A": {"Ni": [2.33, 2.34, 2.36, 2.38], "Si": [2.54, 2.6, 2.71, 2.74, 2.76, 2.85]}, "next_atom_beyond_those_A": 3.77, "Voronoi_volume_A3": 14.1}, "nearest_atom_to_that_site_now_A": 2.3, "Ag_to_that_A": 4.22, "over_the_lowest_form_eV": {"r²SCAN": 2.34}}], "main_hops": [{"hop": 1, "between_forms": ["B", "D"], "atoms_that_move_A": [["Ag", 2.83], ["Si", 1.21], ["Si", 1.04], ["Si", 1.02]], "Ag_at_the_top": {"height_A": 0.72, "neighbours_A": {"Ni": [2.46, 2.55, 2.66], "Si": [2.55, 2.59, 2.75, 2.77, 2.86, 3.04]}, "next_atom_beyond_those_A": 3.2, "Voronoi_volume_A3": 17.2, "Bader_charge_e": 0.02}, "top_over_its_two_ends_eV": {"r²SCAN": [0.8, 0.65]}, "top_over_the_lowest_form_eV": {"r²SCAN": 1.67}}, {"hop": 2, "between_forms": ["C", "one that isn't listed"], "atoms_that_move_A": [["Si", 2.46]], "Si_at_the_top": {"height_A": 1.37, "neighbours_A": {"Ni": [2.17, 2.2]}, "next_atom_beyond_those_A": 2.52, "Voronoi_volume_A3": 18.0, "Bader_charge_e": 0.52}, "top_over_the_lowest_form_eV": {"r²SCAN": 1.99}}, {"hop": 3, "between_forms": ["C", "E"], "atoms_that_move_A": [["Si", 2.46]], "Si_at_the_top": {"height_A": 1.37, "neighbours_A": {"Ni": [2.17, 2.2]}, "next_atom_beyond_those_A": 2.52, "Voronoi_volume_A3": 18.0, "Bader_charge_e": 0.52}, "top_over_its_two_ends_eV": {"r²SCAN": [1.1, 0.92]}, "top_over_the_lowest_form_eV": {"r²SCAN": 1.99}}, {"hop": 4, "between_forms": ["G", "D"], "atoms_that_move_A": [["Ag", 2.4]], "Ag_at_the_top": {"height_A": 0.81, "neighbours_A": {"Si": [2.41, 2.46, 2.55], "Ni": [2.48, 2.51, 2.65]}, "next_atom_beyond_those_A": 3.07, "Voronoi_volume_A3": 17.0, "Bader_charge_e": -0.12}, "top_over_its_two_ends_eV": {"r²SCAN": [0.24, 1.07]}, "top_over_the_lowest_form_eV": {"r²SCAN": 2.09}}, {"hop": 5, "between_forms": ["one that isn't listed", "H"], "atoms_that_move_A": [["Si", 2.27]], "Si_at_the_top": {"height_A": 0.84, "neighbours_A": {"Ni": [2.11, 2.13]}, "next_atom_beyond_those_A": 2.74, "Voronoi_volume_A3": 18.7, "Bader_charge_e": 0.66}, "top_over_the_lowest_form_eV": {"r²SCAN": 2.93}}, {"hop": 6, "between_forms": ["F", "H"], "atoms_that_move_A": [["Si", 2.55], ["Si", 1.06], ["Si", 1.0]], "Si_at_the_top": {"height_A": 1.22, "neighbours_A": {"Ni": [2.23, 2.26]}, "next_atom_beyond_those_A": 2.79, "Voronoi_volume_A3": 18.2, "Bader_charge_e": 0.42}, "top_over_its_two_ends_eV": {"r²SCAN": [1.35, 0.67]}, "top_over_the_lowest_form_eV": {"r²SCAN": 3.01}}], "lowest_route_along_[1-10]": {"hops_in_a_repeat": 16, "repeat_A": {"[1-10]": 3.81, "[33-2]": 0.0}, "highest_hop": 3, "migration_barrier_eV": {"r²SCAN": 1.99, "PBEsol": 1.89, "RPBE": 1.81}}, "lowest_route_along_[33-2]": {"hops_in_a_repeat": 16, "repeat_A": {"[1-10]": 1.9, "[33-2]": 6.32}, "highest_hop": 6, "migration_barrier_eV": {"r²SCAN": 3.01, "PBEsol": 2.72, "RPBE": 2.51}}}], "result": {"in the perfect crystal": {"migration_barrier_eV": {"r²SCAN": 1.37, "PBEsol": 1.28, "RPBE": 1.18}}, "along [1-10]": {"migration_barrier_eV": {"r²SCAN": 1.99, "PBEsol": 1.89, "RPBE": 1.81}}, "along [33-2]": {"migration_barrier_eV": {"r²SCAN": 3.01, "PBEsol": 2.72, "RPBE": 2.51}}, "segregation_energy_eV_negative_if_bound": {"r²SCAN": -0.53, "PBEsol": -0.61, "RPBE": -0.87}, "easiest_top_over_the_lowest_state_in_the_perfect_crystal_eV": {"r²SCAN": 1.46, "PBEsol": 1.28, "RPBE": 0.94}, "easiest_direction_less_the_perfect_crystal_eV": {"r²SCAN": 0.62, "PBEsol": 0.62, "RPBE": 0.64}, "agreement": "The methods agree on the sign. In r²SCAN, PBEsol and RPBE the migration barrier is higher along the boundary. They span 0.02 eV, or 3% of the largest.", "with_the_segregation_energy_counted": {"about": "That difference plus the segregation energy is the change in the activation energy of the flux that this defect carries, while it's dilute and in equilibrium with the perfect crystal. A strongly bound one soon fills its sites, and then gains less. Another defect may carry more.", "easiest_direction_less_the_perfect_crystal_eV": {"r²SCAN": 0.09, "PBEsol": 0.0, "RPBE": -0.23}, "agreement": "The methods disagree on the sign. In RPBE that flux has a lower activation energy along the boundary. In r²SCAN that flux has a higher activation energy along the boundary. In PBEsol the difference is within 0.05 eV of zero. They span 0.32 eV, or 139% of the largest."}, "log10_rates": {"about": "The common logarithm of (kT/h) exp(−E/kT), per second, with that migration barrier as E. The prefactor is assumed, and entropies and correlation are left out, so it may be off by a few powers of ten. It's for a defect that is already there.", "at_100_C": {"easiest direction": {"r²SCAN": -14.0, "PBEsol": -12.6, "RPBE": -11.6, "spread": 2.4}, "perfect crystal": {"r²SCAN": -5.6, "PBEsol": -4.4, "RPBE": -3.0, "spread": 2.6}}, "at_400_C": {"easiest direction": {"r²SCAN": -1.8, "PBEsol": -1.0, "RPBE": -0.4, "spread": 1.4}, "perfect crystal": {"r²SCAN": 2.9, "PBEsol": 3.6, "RPBE": 4.3, "spread": 1.4}}}}, "structures": {"of": "Ag in place of Si, with one Si vacancy, at the boundary, relaxed in r²SCAN", "cell_A": [[5.7128, -6.3158, 0.0], [5.7128, 6.3158, 0.0], [0.0, 0.0, 23.3645]], "boundary_at_z_A": 11.68, "symbols": "Ni Ni Ni Ni Ni Ni Ni Ni Ni Si Si Si Si Si Si Si Si Si Si Si Si Ni Ni Ni Ni Ni Ni Ni Ni Ni Ni Ni Ni Ni Ni Ni Ni Ni Ni Ni Ni Ni Ni Ni Ni Ni Ni Ni Ni Ni Ni Ni Ni Ni Si Si Si Si Si Si Si Si Si Si Si Si Si Si Si Si Si Si Si Si Si Si Si Si Si Si Si Si Si Si Si Si Si Si Si Si Si Si Si Si Si Si Si Si Si Si Si Si Si Si Si Si Si Si Si Si Si Si Si Si Si Si Si Si Si Si Si Si Si Si Ag", "lowest_form_A": [[1.74, 0.5, 0.0], [1.96, 3.96, 1.94], [1.96, 3.96, 21.42], [5.55, 0.5, 0.0], [5.77, 3.96, 1.94], [5.77, 3.96, 21.42], [9.36, 0.5, 0.0], [9.58, 3.96, 1.94], [9.58, 3.96, 21.42], [1.29, 2.95, 0.0], [3.23, 4.45, 0.0], [5.58, 6.23, 1.33], [5.58, 6.23, 22.03], [5.1, 2.95, 0.0], [7.04, 4.45, 0.0], [9.38, 6.23, 1.33], [9.38, 6.23, 22.03], [8.91, 2.95, 0.0], [10.85, 4.45, 0.0], [13.19, 6.23, 1.33], [13.19, 6.23, 22.03], [3.79, 1.08, 3.35], [3.81, 4.6, 5.14], [1.9, 1.71, 6.53], [1.9, 5.25, 8.33], [3.75, 2.38, 9.74], [3.79, 5.89, 11.68], [3.75, 2.38, 13.63], [1.9, 5.25, 15.03], [1.89, 1.71, 16.84], [3.81, 4.6, 18.22], [3.79, 1.08, 20.01], [7.6, 1.09, 3.36], [7.61, 4.6, 5.14], [5.7, 1.72, 6.57], [5.7, 5.2, 8.34], [7.62, 2.34, 9.79], [7.54, 5.67, 11.68], [7.62, 2.34, 13.57], [5.7, 5.2, 15.02], [5.69, 1.72, 16.8], [7.61, 4.6, 18.22], [7.59, 1.09, 20.0], [11.4, 1.08, 3.35], [11.42, 4.6, 5.15], [9.51, 1.72, 6.56], [9.51, 5.22, 8.34], [11.51, 2.35, 9.67], [11.35, 5.61, 11.68], [11.51, 2.35, 13.7], [9.5, 5.22, 15.02], [9.51, 1.72, 16.81], [11.42, 4.6, 18.21], [11.4, 1.08, 20.02], [1.86, 1.62, 2.09], [3.84, 3.44, 3.07], [1.9, 5.13, 3.87], [1.89, 0.53, 4.57], [3.8, 2.28, 5.36], [1.91, 4.04, 6.33], [3.81, 5.78, 7.13], [3.78, 1.18, 7.84], [1.92, 2.93, 8.59], [3.78, 4.73, 9.65], [-0.02, 0.13, 10.39], [4.38, 3.38, 11.68], [-0.02, 0.13, 12.98], [3.78, 4.73, 13.72], [1.92, 2.93, 14.78], [3.78, 1.18, 15.52], [3.81, 5.78, 16.23], [1.9, 4.04, 17.04], [3.8, 2.29, 18.0], [1.89, 0.53, 18.8], [1.9, 5.13, 19.5], [3.84, 3.44, 20.3], [1.86, 1.62, 21.27], [5.68, 1.62, 2.09], [7.64, 3.44, 3.07], [5.71, 5.13, 3.87], [5.7, 0.54, 4.59], [7.6, 2.29, 5.38], [5.71, 4.02, 6.35], [7.61, 5.76, 7.13], [7.6, 1.2, 7.85], [5.7, 2.87, 8.68], [7.61, 4.68, 9.63], [3.78, 0.1, 10.43], [6.82, 3.39, 11.68], [3.78, 0.1, 12.94], [7.61, 4.68, 13.74], [5.7, 2.87, 14.69], [7.6, 1.19, 15.52], [7.6, 5.76, 16.23], [5.71, 4.02, 17.02], [7.6, 2.29, 17.98], [5.7, 0.54, 18.77], [5.71, 5.13, 19.5], [7.64, 3.44, 20.29], [5.67, 1.62, 21.27], [9.48, 1.62, 2.1], [11.45, 3.44, 3.07], [9.52, 5.13, 3.87], [9.51, 0.54, 4.58], [11.41, 2.29, 5.36], [9.52, 4.03, 6.34], [11.41, 5.78, 7.14], [11.43, 1.15, 7.8], [9.53, 2.87, 8.67], [11.41, 4.66, 9.59], [7.51, 0.06, 10.41], [8.97, 1.89, 11.68], [10.99, 3.25, 11.68], [7.51, 0.06, 12.96], [11.4, 4.66, 13.77], [9.53, 2.87, 14.7], [11.43, 1.15, 15.57], [11.41, 5.78, 16.23], [9.51, 4.03, 17.02], [11.41, 2.29, 18.0], [9.51, 0.54, 18.78], [9.52, 5.13, 19.49], [11.45, 3.44, 20.29], [9.48, 1.62, 21.27], [1.9, 2.03, 11.68]], "top_of_the_easiest_route_A": [[1.74, 0.5, 0.0], [1.96, 3.96, 1.94], [1.96, 3.96, 21.42], [5.55, 0.5, 0.0], [5.77, 3.96, 1.94], [5.77, 3.96, 21.42], [9.36, 0.5, 0.0], [9.58, 3.96, 1.94], [9.58, 3.96, 21.42], [1.29, 2.95, 0.0], [3.23, 4.45, 0.0], [5.58, 6.23, 1.33], [5.58, 6.23, 22.03], [5.1, 2.95, 0.0], [7.04, 4.45, 0.0], [9.38, 6.23, 1.33], [9.38, 6.23, 22.03], [8.91, 2.95, 0.0], [10.85, 4.45, 0.0], [13.19, 6.23, 1.33], [13.19, 6.23, 22.03], [3.8, 1.08, 3.35], [3.82, 4.6, 5.11], [1.91, 1.7, 6.51], [1.96, 5.18, 8.25], [3.84, 2.32, 9.7], [3.86, 5.78, 11.68], [3.72, 2.42, 13.69], [1.88, 5.26, 15.07], [1.87, 1.74, 16.85], [3.8, 4.62, 18.24], [3.77, 1.1, 20.03], [7.6, 1.08, 3.36], [7.62, 4.58, 5.11], [5.71, 1.71, 6.54], [5.73, 5.21, 8.32], [7.64, 2.38, 9.66], [7.59, 5.64, 11.7], [7.6, 2.39, 13.74], [5.68, 5.27, 15.06], [5.67, 1.75, 16.84], [7.6, 4.62, 18.25], [7.59, 1.1, 20.02], [11.41, 1.09, 3.35], [11.43, 4.6, 5.12], [9.54, 1.72, 6.54], [9.47, 5.22, 8.29], [11.46, 2.26, 9.73], [11.3, 5.89, 11.81], [11.44, 2.42, 13.64], [9.48, 5.26, 15.08], [9.5, 1.75, 16.84], [11.41, 4.62, 18.24], [11.4, 1.1, 20.03], [1.87, 1.63, 2.09], [3.84, 3.43, 3.05], [1.91, 5.13, 3.86], [1.9, 0.52, 4.55], [3.81, 2.28, 5.35], [1.91, 4.01, 6.29], [3.83, 5.77, 7.1], [3.81, 1.14, 7.79], [1.92, 2.86, 8.6], [3.82, 4.68, 9.58], [0.04, 0.03, 10.39], [4.08, 3.4, 11.7], [0.01, 0.13, 13.0], [3.77, 4.76, 13.79], [1.86, 2.95, 14.79], [3.77, 1.21, 15.57], [3.78, 5.81, 16.27], [1.89, 4.06, 17.07], [3.77, 2.31, 18.02], [1.88, 0.55, 18.81], [1.89, 5.15, 19.51], [3.84, 3.45, 20.31], [1.86, 1.63, 21.28], [5.68, 1.62, 2.1], [7.65, 3.42, 3.06], [5.72, 5.13, 3.85], [5.7, 0.52, 4.58], [7.62, 2.28, 5.37], [5.72, 4.03, 6.3], [7.62, 5.76, 7.09], [7.63, 1.13, 7.8], [5.73, 2.86, 8.57], [7.64, 4.69, 9.57], [3.79, 0.02, 10.38], [5.78, 1.74, 10.99], [7.64, 3.29, 11.71], [3.7, 0.16, 13.03], [7.58, 4.7, 13.82], [5.66, 2.92, 14.75], [7.58, 1.19, 15.59], [7.58, 5.8, 16.27], [5.69, 4.06, 17.04], [7.58, 2.31, 18.01], [5.68, 0.56, 18.8], [5.7, 5.14, 19.51], [7.64, 3.44, 20.31], [5.66, 1.63, 21.28], [9.48, 1.63, 2.09], [11.46, 3.44, 3.06], [9.53, 5.13, 3.86], [9.52, 0.53, 4.57], [11.43, 2.3, 5.35], [9.54, 4.04, 6.31], [11.43, 5.74, 7.18], [11.45, 1.16, 7.79], [9.59, 2.92, 8.6], [12.62, 5.04, 10.31], [9.48, 1.73, 10.95], [11.15, 3.49, 11.64], [7.61, 0.16, 12.95], [11.38, 4.76, 13.82], [9.52, 2.92, 14.75], [11.4, 1.22, 15.55], [11.4, 5.82, 16.27], [9.5, 4.05, 17.06], [11.39, 2.31, 18.02], [9.5, 0.55, 18.8], [9.5, 5.14, 19.51], [11.45, 3.45, 20.31], [9.47, 1.63, 21.28], [1.9, 2.02, 11.68]]}, "run_times": ["search for forms and paths on the learned potential PET-MAD (125 atoms): 7,251 s on 16 vCPUs (AMD EPYC).", "r²SCAN relaxations of forms, paths and saddles in the DFT code, 17 runs (125 atoms): 24 to 197 s each on one H100.", "force constants on the learned potential PET-MAD, from which DFT's optimiser starts, 12 runs (125 atoms): 58 to 287 s each on 8 vCPUs (AMD EPYC, Intel Xeon).", "search for forms and paths on the learned potential PET-MAD, 17 runs (95 to 125 atoms): 3 to 637 s each on 8 vCPUs (AMD EPYC, Intel Xeon).", "r²SCAN single point, with a search for lower electronic states, in the DFT code, 16 runs (125 to 324 atoms): 30 to 56 s each on one H100.", "PBEsol stresses of the perfect crystal, for its lattice, in the DFT code (3 atoms): 6 s on 16 vCPUs (AMD EPYC).", "PBEsol single point, with a search for lower electronic states, in the DFT code, 9 runs (95 to 126 atoms): 212 to 440 s each on 8 vCPUs (AMD EPYC, AMD EPYC 9755).", "RPBE stresses of the perfect crystal, for its lattice, in the DFT code (3 atoms): 6 s on 16 vCPUs (AMD EPYC).", "RPBE single point, with a search for lower electronic states, in the DFT code, 9 runs (95 to 126 atoms): 197 to 610 s each on 8 vCPUs (AMD EPYC, AMD EPYC 9755).", "r²SCAN single point, with a search for lower electronic states, in the DFT code (126 atoms): 26 s on one H200.", "r²SCAN relaxations of forms, paths and saddles in the DFT code, 5 runs (95 atoms): 263 to 418 s each on 8 vCPUs (AMD EPYC 9755).", "r²SCAN single point, with a search for lower electronic states, in the DFT code, 9 runs (95 to 96 atoms): 437 to 668 s each on 8 vCPUs (AMD EPYC, AMD EPYC 9755).", "r²SCAN relaxation (95 atoms): 91 s on 8 vCPUs (AMD EPYC 9755).", "r²SCAN relaxation (323 atoms): 14 s on one H100."]}